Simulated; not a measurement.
{"material": "amorphous Hf₀.₇Al₀.₃O₁.₈₅ on 4H-SiC", "family": "amorphous insulators on GaN and silicon carbide", "design": {"channel": "4H-SiC", "host": "Hf", "guest": "Al", "share": 0.3, "nitrogen": 0}, "what": "one periodic stack of amorphous Hf₀.₇Al₀.₃O₁.₈₅ and 4H-SiC(0001), with two interfaces", "formula": "Al10Hf24C120H24O75Si120", "method": "Quenched from the melt with the learned potential PET-MAD, and partly relaxed in r²SCAN with the channel's inner planes held. The barriers use this stack's line-up, HSE06 edges for the channel, and dielectric-dependent PBE0 edges for the vibrating glass. The channel is two mirrored halves, whose backs are capped with hydrogen and face each other across a gap.", "check_against_measurements": {"summary": "Barriers for holes were compared with 18 photoemission values from three groups, mostly of simple oxides on GaN. A change of insulator within one group's values was 0.63 eV off, against 1.03 eV for predicting no change, but among the metal oxides alone it was hardly better than predicting no change. Barriers for electrons failed the same check (1.6 eV off, no better than no change), and oxynitrides, the interface's own dipole and the other properties are unchecked.", "properties": {"barrier for holes": {"bar": "missed, with an error in a change of 0.63 eV, where 0.5 was allowed and predicting no change gives 1.03", "least_change_taken_as_resolved": "0.65 eV"}}, "failed": {"barrier for electrons": "an error in a change of 1.63 eV, against a bar of 0.50 and 1.60 for predicting no change"}}, "known_limit": "Against 12 measured cases on GaN and SiC, ten of this method's conduction edges were within about 0.8 eV, as often high as low. MgO's was about 3 eV too low, and that of an oxide of Al and Ti 1.5 eV too high. So a change in the barrier for electrons between insulators was no better than predicting none.", "caveats": ["By our own rule, a cell is partly crystallised if its cations' strongest Bragg peak is over half a perfect crystal's. Glassy ones have 0.15 to 0.4 of it, and some lie between.", "The hybrid's gaps of these glasses can miss those of real films by about 2 eV either way. Silica's is 9.9 eV against a measured 8.9 (Afanas'ev and Stesmans, 2000), and MgO's barriers on GaN are 2.3 eV for holes and 0.1 for electrons, against a measured 1.2 and 2.8 (Supardan and colleagues, 2019)."], "against_photoemission": "This very pair wasn't compared. In the check's Al₂Hf₂O₇ on 4H-SiC, the insulator's conduction edge over the channel's valence edge is 0.24 eV below one group's measured value, and the barrier for holes is 1.01 eV above one group's measured value. This design may miss by another amount.", "quench_ps": 13.8, "partly_crystallised": false, "strongest_bragg_peak_of_the_cations": 0.361, "barriers_ev": {"electrons": 1.315, "holes": 1.926}, "r2scan_gap_at_one_k_point_ev": 2.925, "largest_force_left_ev_angstrom": 0.056, "structure_from_learned_potential": {"lattice_angstrom": [[9.228, 5.328, 0.0], [-9.228, 5.328, 0.0], [0.0, 0.0, 43.315]], "sites_fractional": [["Si", 0.9988, 0.5036, 0.6339], ["Si", 0.1664, 0.8347, 0.6324], ["Si", 0.9999, 0.0019, 0.6341], ["Si", 0.1667, 0.3332, 0.6331], ["Si", 0.3338, 0.67, 0.6325], ["Si", 0.3337, 0.1671, 0.6322], ["Si", 0.498, 0.5015, 0.6313], ["Si", 0.6642, 0.8352, 0.6325], ["Si", 0.5016, 0.0017, 0.6323], ["Si", 0.6687, 0.3355, 0.6321], ["Si", 0.829, 0.6683, 0.6322], ["Si", 0.836, 0.169, 0.6335], ["C", 0.1658, 0.6679, 0.6187], ["C", 0.3345, 0.0016, 0.6183], ["C", 0.1663, 0.1665, 0.6185], ["C", 0.331, 0.5006, 0.6184], ["C", 0.4994, 0.8358, 0.6174], ["C", 0.4997, 0.3341, 0.6182], ["C", 0.6635, 0.6682, 0.6176], ["C", 0.8344, 0.0013, 0.6191], ["C", 0.6688, 0.168, 0.6185], ["C", 0.8332, 0.5028, 0.6182], ["C", 0.9986, 0.8353, 0.619], ["C", 0.0013, 0.3364, 0.6192], ["Si", 0.1663, 0.6667, 0.5748], ["Si", 0.3336, 0.0002, 0.5745], ["Si", 0.1662, 0.1663, 0.5747], ["Si", 0.3326, 0.5, 0.5746], ["Si", 0.4999, 0.8339, 0.5743], ["Si", 0.4999, 0.3333, 0.5744], ["Si", 0.666, 0.667, 0.5743], ["Si", 0.8337, 0.0003, 0.575], ["Si", 0.6672, 0.1666, 0.5747], ["Si", 0.8335, 0.5005, 0.5746], ["Si", 0.9996, 0.8339, 0.5749], ["Si", 0.0003, 0.334, 0.575], ["C", 0.1667, 0.5, 0.5601], ["C", 0.3333, 0.8333, 0.5601], ["C", 0.1667, 1.0, 0.5601], ["C", 0.3333, 0.3333, 0.5601], ["C", 0.5, 0.6667, 0.5601], ["C", 0.5, 0.1667, 0.5601], ["C", 0.6667, 0.5, 0.5601], ["C", 0.8333, 0.8333, 0.5601], ["C", 0.6667, 1.0, 0.5601], ["C", 0.8333, 0.3333, 0.5601], ["C", 0.0, 0.6667, 0.5601], ["C", 0.0, 0.1667, 0.5601], ["Si", 0.1667, 0.5, 0.5164], ["Si", 0.3333, 0.8333, 0.5164], ["Si", 0.1667, 1.0, 0.5164], ["Si", 0.3333, 0.3333, 0.5164], ["Si", 0.5, 0.6667, 0.5164], ["Si", 0.5, 0.1667, 0.5164], ["Si", 0.6667, 0.5, 0.5164], ["Si", 0.8333, 0.8333, 0.5164], ["Si", 0.6667, 1.0, 0.5164], ["Si", 0.8333, 0.3333, 0.5164], ["Si", 0.0, 0.6667, 0.5164], ["Si", 0.0, 0.1667, 0.5164], ["C", 0.1667, 0.6667, 0.5019], ["C", 0.3333, 0.0, 0.5019], ["C", 0.1667, 0.1667, 0.5019], ["C", 0.3333, 0.5, 0.5019], ["C", 0.5, 0.8333, 0.5019], ["C", 0.5, 0.3333, 0.5019], ["C", 0.6667, 0.6667, 0.5019], ["C", 0.8333, 0.0, 0.5019], ["C", 0.6667, 0.1667, 0.5019], ["C", 0.8333, 0.5, 0.5019], ["C", 0.0, 0.8333, 0.5019], ["C", 0.0, 0.3333, 0.5019], ["Si", 0.1667, 0.6667, 0.4583], ["Si", 0.3333, 0.0, 0.4583], ["Si", 0.1667, 0.1667, 0.4583], ["Si", 0.3333, 0.5, 0.4583], ["Si", 0.5, 0.8333, 0.4583], ["Si", 0.5, 0.3333, 0.4583], ["Si", 0.6667, 0.6667, 0.4583], ["Si", 0.8333, 0.0, 0.4583], ["Si", 0.6667, 0.1667, 0.4583], ["Si", 0.8333, 0.5, 0.4583], ["Si", 0.0, 0.8333, 0.4583], ["Si", 0.0, 0.3333, 0.4583], ["C", 1.0, 0.5, 0.4439], ["C", 0.1667, 0.8333, 0.4439], ["C", 0.0, 0.0, 0.4439], ["C", 0.1667, 0.3333, 0.4439], ["C", 0.3333, 0.6667, 0.4439], ["C", 0.3333, 0.1667, 0.4439], ["C", 0.5, 0.5, 0.4439], ["C", 0.6667, 0.8333, 0.4439], ["C", 0.5, 1.0, 0.4439], ["C", 0.6667, 0.3333, 0.4439], ["C", 0.8333, 0.6667, 0.4439], ["C", 0.8333, 0.1667, 0.4439], ["Si", 1.0, 0.5, 0.4002], ["Si", 0.1667, 0.8333, 0.4002], ["Si", 0.0, 0.0, 0.4002], ["Si", 0.1667, 0.3333, 0.4002], ["Si", 0.3333, 0.6667, 0.4002], ["Si", 0.3333, 0.1667, 0.4002], ["Si", 0.5, 0.5, 0.4002], ["Si", 0.6667, 0.8333, 0.4002], ["Si", 0.5, 1.0, 0.4002], ["Si", 0.6667, 0.3333, 0.4002], ["Si", 0.8333, 0.6667, 0.4002], ["Si", 0.8333, 0.1667, 0.4002], ["C", 0.1667, 0.6667, 0.3856], ["C", 0.3333, 0.0, 0.3856], ["C", 0.1667, 0.1667, 0.3856], ["C", 0.3333, 0.5, 0.3856], ["C", 0.5, 0.8333, 0.3856], ["C", 0.5, 0.3333, 0.3856], ["C", 0.6667, 0.6667, 0.3856], ["C", 0.8333, 0.0, 0.3856], ["C", 0.6667, 0.1667, 0.3856], ["C", 0.8333, 0.5, 0.3856], ["C", 0.0, 0.8333, 0.3856], ["C", 0.0, 0.3333, 0.3856], ["H", 0.1667, 0.6667, 0.3609], ["H", 0.3333, 0.0, 0.3609], ["H", 0.1667, 0.1667, 0.3609], ["H", 0.3333, 0.5, 0.3609], ["H", 0.5, 0.8333, 0.3609], ["H", 0.5, 0.3333, 0.3609], ["H", 0.6667, 0.6667, 0.3609], ["H", 0.8333, 0.0, 0.3609], ["H", 0.6667, 0.1667, 0.3609], ["H", 0.8333, 0.5, 0.3609], ["H", 0.0, 0.8333, 0.3609], ["H", 0.0, 0.3333, 0.3609], ["Si", 0.0003, 0.5014, 0.997], ["Si", 0.1697, 0.8385, 0.9986], ["Si", 0.9966, 0.9977, 0.9987], ["Si", 0.165, 0.3326, 0.0], ["Si", 0.3364, 0.6675, 0.9992], ["Si", 0.3329, 0.1711, 0.0026], ["Si", 0.5033, 0.5019, 0.0015], ["Si", 0.6671, 0.8331, 0.9985], ["Si", 0.4991, 0.9956, 0.0019], ["Si", 0.6668, 0.3304, 0.0005], ["Si", 0.8329, 0.6677, 0.0001], ["Si", 0.8324, 0.166, 0.9995], ["C", 0.1671, 0.668, 0.0124], ["C", 0.335, 0.0028, 0.0148], ["C", 0.1625, 0.165, 0.0145], ["C", 0.3321, 0.4987, 0.0143], ["C", 0.5017, 0.832, 0.0151], ["C", 0.503, 0.3346, 0.0156], ["C", 0.668, 0.6696, 0.0148], ["C", 0.8326, 0.9997, 0.0136], ["C", 0.6666, 0.1644, 0.0148], ["C", 0.8336, 0.4993, 0.0132], ["C", 0.0015, 0.8349, 0.0138], ["C", 0.9991, 0.3346, 0.0134], ["Si", 0.1663, 0.6666, 0.0571], ["Si", 0.3334, 0.0001, 0.0584], ["Si", 0.1652, 0.166, 0.0582], ["Si", 0.3327, 0.4999, 0.058], ["Si", 0.5006, 0.8329, 0.0583], ["Si", 0.501, 0.3337, 0.0587], ["Si", 0.667, 0.6678, 0.0582], ["Si", 0.833, 0.9997, 0.0577], ["Si", 0.6669, 0.1662, 0.0584], ["Si", 0.8337, 0.4999, 0.0576], ["Si", 0.0004, 0.8339, 0.0577], ["Si", 1.0, 0.334, 0.0576], ["C", 0.1667, 0.5, 0.0725], ["C", 0.3333, 0.8333, 0.0725], ["C", 0.1667, 1.0, 0.0725], ["C", 0.3333, 0.3333, 0.0725], ["C", 0.5, 0.6667, 0.0725], ["C", 0.5, 0.1667, 0.0725], ["C", 0.6667, 0.5, 0.0725], ["C", 0.8333, 0.8333, 0.0725], ["C", 0.6667, 1.0, 0.0725], ["C", 0.8333, 0.3333, 0.0725], ["C", 0.0, 0.6667, 0.0725], ["C", 0.0, 0.1667, 0.0725], ["Si", 0.1667, 0.5, 0.1163], ["Si", 0.3333, 0.8333, 0.1163], ["Si", 0.1667, 1.0, 0.1163], ["Si", 0.3333, 0.3333, 0.1163], ["Si", 0.5, 0.6667, 0.1163], ["Si", 0.5, 0.1667, 0.1163], ["Si", 0.6667, 0.5, 0.1163], ["Si", 0.8333, 0.8333, 0.1163], ["Si", 0.6667, 1.0, 0.1163], ["Si", 0.8333, 0.3333, 0.1163], ["Si", 0.0, 0.6667, 0.1163], ["Si", 0.0, 0.1667, 0.1163], ["C", 0.1667, 0.6667, 0.1308], ["C", 0.3333, 0.0, 0.1308], ["C", 0.1667, 0.1667, 0.1308], ["C", 0.3333, 0.5, 0.1308], ["C", 0.5, 0.8333, 0.1308], ["C", 0.5, 0.3333, 0.1308], ["C", 0.6667, 0.6667, 0.1308], ["C", 0.8333, 0.0, 0.1308], ["C", 0.6667, 0.1667, 0.1308], ["C", 0.8333, 0.5, 0.1308], ["C", 0.0, 0.8333, 0.1308], ["C", 0.0, 0.3333, 0.1308], ["Si", 0.1667, 0.6667, 0.1744], ["Si", 0.3333, 0.0, 0.1744], ["Si", 0.1667, 0.1667, 0.1744], ["Si", 0.3333, 0.5, 0.1744], ["Si", 0.5, 0.8333, 0.1744], ["Si", 0.5, 0.3333, 0.1744], ["Si", 0.6667, 0.6667, 0.1744], ["Si", 0.8333, 0.0, 0.1744], ["Si", 0.6667, 0.1667, 0.1744], ["Si", 0.8333, 0.5, 0.1744], ["Si", 0.0, 0.8333, 0.1744], ["Si", 0.0, 0.3333, 0.1744], ["C", 1.0, 0.5, 0.1888], ["C", 0.1667, 0.8333, 0.1888], ["C", 0.0, 0.0, 0.1888], ["C", 0.1667, 0.3333, 0.1888], ["C", 0.3333, 0.6667, 0.1888], ["C", 0.3333, 0.1667, 0.1888], ["C", 0.5, 0.5, 0.1888], ["C", 0.6667, 0.8333, 0.1888], ["C", 0.5, 1.0, 0.1888], ["C", 0.6667, 0.3333, 0.1888], ["C", 0.8333, 0.6667, 0.1888], ["C", 0.8333, 0.1667, 0.1888], ["Si", 1.0, 0.5, 0.2325], ["Si", 0.1667, 0.8333, 0.2325], ["Si", 0.0, 0.0, 0.2325], ["Si", 0.1667, 0.3333, 0.2325], ["Si", 0.3333, 0.6667, 0.2325], ["Si", 0.3333, 0.1667, 0.2325], ["Si", 0.5, 0.5, 0.2325], ["Si", 0.6667, 0.8333, 0.2325], ["Si", 0.5, 1.0, 0.2325], ["Si", 0.6667, 0.3333, 0.2325], ["Si", 0.8333, 0.6667, 0.2325], ["Si", 0.8333, 0.1667, 0.2325], ["C", 0.1667, 0.6667, 0.2471], ["C", 0.3333, 0.0, 0.2471], ["C", 0.1667, 0.1667, 0.2471], ["C", 0.3333, 0.5, 0.2471], ["C", 0.5, 0.8333, 0.2471], ["C", 0.5, 0.3333, 0.2471], ["C", 0.6667, 0.6667, 0.2471], ["C", 0.8333, 0.0, 0.2471], ["C", 0.6667, 0.1667, 0.2471], ["C", 0.8333, 0.5, 0.2471], ["C", 0.0, 0.8333, 0.2471], ["C", 0.0, 0.3333, 0.2471], ["H", 0.1667, 0.6667, 0.2718], ["H", 0.3333, 0.0, 0.2718], ["H", 0.1667, 0.1667, 0.2718], ["H", 0.3333, 0.5, 0.2718], ["H", 0.5, 0.8333, 0.2718], ["H", 0.5, 0.3333, 0.2718], ["H", 0.6667, 0.6667, 0.2718], ["H", 0.8333, 0.0, 0.2718], ["H", 0.6667, 0.1667, 0.2718], ["H", 0.8333, 0.5, 0.2718], ["H", 0.0, 0.8333, 0.2718], ["H", 0.0, 0.3333, 0.2718], ["Hf", 0.96, 0.0279, 0.849], ["O", 0.8089, 0.669, 0.6695], ["O", 0.1244, 0.4648, 0.792], ["Hf", 0.3122, 0.9044, 0.7552], ["O", 0.9062, 0.9873, 0.8967], ["Al", 0.8691, 0.9705, 0.7756], ["O", 0.7026, 0.5582, 0.8406], ["O", 0.1857, 0.8656, 0.9617], ["O", 0.6909, 0.6314, 0.9024], ["Hf", 0.9846, 0.1776, 0.704], ["O", 0.3025, 0.5118, 0.84], ["O", 0.1877, 0.2029, 0.9111], ["O", 0.7394, 0.2535, 0.724], ["O", 0.6601, 0.302, 0.9623], ["O", 0.5888, 0.7137, 0.7227], ["O", 0.2241, 0.7103, 0.9107], ["O", 0.8529, 0.072, 0.7393], ["O", 0.4705, 0.3029, 0.9102], ["O", 0.7192, 0.1995, 0.7836], ["O", 0.1492, 0.224, 0.8509], ["O", 0.1853, 0.7473, 0.7933], ["Hf", 0.9121, 0.449, 0.7135], ["O", 0.5067, 0.0044, 0.6712], ["O", 0.1638, 0.3224, 0.9614], ["Hf", 0.661, 0.5868, 0.7019], ["O", 0.834, 0.171, 0.9611], ["O", 0.6353, 0.0181, 0.8413], ["O", 0.5284, 0.3648, 0.7158], ["O", 0.0037, 0.7518, 0.91], ["O", 0.3367, 0.4735, 0.7299], ["Al", 0.2027, 0.1728, 0.7765], ["Hf", 0.5101, 0.8403, 0.814], ["Hf", 0.5185, 0.0304, 0.8753], ["O", 0.8499, 0.8707, 0.8177], ["Hf", 0.6514, 0.4484, 0.88], ["O", 0.3399, 0.1902, 0.9648], ["Hf", 0.3352, 0.3372, 0.7015], ["O", 0.1202, 0.9716, 0.8509], ["O", 0.3597, 0.6814, 0.9621], ["Al", 0.1854, 0.8439, 0.9221], ["O", 0.3462, 0.6836, 0.6699], ["Al", 0.7867, 0.6836, 0.8116], ["O", 0.4478, 0.3666, 0.8558], ["Al", 0.7869, 0.2829, 0.9341], ["O", 0.0249, 0.5662, 0.7507], ["O", 0.6511, 0.2633, 0.8613], ["Al", 0.7074, 0.1003, 0.7516], ["O", 0.4275, 0.6723, 0.7799], ["Al", 0.9294, 0.7129, 0.7522], ["O", 0.0961, 0.8434, 0.7354], ["Hf", 0.8433, 0.7828, 0.9254], ["O", 0.4927, 0.9823, 0.9631], ["Hf", 0.7572, 0.2384, 0.8267], ["O", 0.8147, 0.573, 0.7259], ["O", 0.1722, 0.3192, 0.6714], ["O", 0.6288, 0.6105, 0.7882], ["O", 0.8333, 0.8114, 0.7552], ["Al", 0.5035, 0.8298, 0.9431], ["Hf", 0.2497, 0.9257, 0.8224], ["O", 0.0288, 0.114, 0.7901], ["Hf", 0.4634, 0.4963, 0.8202], ["O", 0.3951, 0.0894, 0.8485], ["O", 0.8297, 0.6773, 0.9632], ["Al", 0.0217, 0.5691, 0.7932], ["Hf", 0.2907, 0.1776, 0.8724], ["O", 0.491, 0.4965, 0.6698], ["O", 0.334, 0.1648, 0.6711], ["O", 0.5332, 0.7134, 0.844], ["O", 0.9132, 0.6572, 0.7915], ["O", 0.6294, 0.1431, 0.9142], ["Hf", 0.4945, 0.821, 0.6987], ["O", 0.167, 0.8479, 0.6699], ["O", 0.9922, 0.4949, 0.959], ["O", 0.1642, 0.164, 0.7267], ["O", 0.364, 0.5281, 0.9061], ["O", 0.3538, 0.8298, 0.8484], ["O", 0.9803, 0.9966, 0.9601], ["O", 0.9908, 0.5081, 0.6714], ["O", 0.334, 0.3398, 0.7908], ["O", 0.5026, 0.8531, 0.9025], ["Hf", 0.0221, 0.5322, 0.9115], ["O", 0.6753, 0.914, 0.7792], ["Hf", 0.3483, 0.6595, 0.8767], ["O", 0.905, 0.1857, 0.8411], ["O", 0.5422, 0.9934, 0.7305], ["Hf", 0.9969, 0.1559, 0.9297], ["O", 0.9271, 0.4419, 0.824], ["O", 0.2355, 0.028, 0.7838], ["O", 0.6616, 0.8369, 0.9598], ["O", 0.1137, 0.5149, 0.8716], ["Al", 0.6119, 0.7307, 0.7632], ["Hf", 0.5482, 0.1799, 0.7021], ["O", 0.3493, 0.0615, 0.7231], ["Hf", 0.231, 0.5489, 0.7528], ["O", 0.6687, 0.3307, 0.6697], ["Hf", 0.0927, 0.384, 0.8358], ["O", 0.6525, 0.8362, 0.6699], ["O", 0.4346, 0.9642, 0.7928], ["O", 0.5052, 0.4984, 0.9644], ["O", 0.3129, 0.7413, 0.73], ["O", 0.951, 0.3065, 0.9134], ["O", 0.325, 0.0115, 0.9061], ["Hf", 0.1579, 0.9789, 0.6999], ["O", 0.0495, 0.3707, 0.7231], ["Hf", 0.3528, 0.3861, 0.9344], ["Hf", 0.468, 0.1442, 0.9393], ["O", 0.8521, 0.1725, 0.6713], ["O", 0.0117, 0.015, 0.6735], ["O", 0.8058, 0.4401, 0.9089]]}, "structure_after_r2scan": {"lattice_angstrom": [[9.228, 5.328, 0.0], [-9.228, 5.328, 0.0], [0.0, 0.0, 43.315]], "sites_fractional": [["Si", 0.9989, 0.5023, 0.6338], ["Si", 0.1662, 0.8334, 0.6323], ["Si", 0.9998, 0.0006, 0.634], ["Si", 0.1669, 0.3322, 0.6331], ["Si", 0.3335, 0.6688, 0.6326], ["Si", 0.3334, 0.1657, 0.6323], ["Si", 0.4984, 0.5006, 0.6315], ["Si", 0.6641, 0.8341, 0.6326], ["Si", 0.5012, 0.0005, 0.6323], ["Si", 0.6689, 0.3342, 0.6323], ["Si", 0.829, 0.667, 0.6323], ["Si", 0.8361, 0.168, 0.6335], ["C", 0.1659, 0.6669, 0.6187], ["C", 0.3343, 0.0005, 0.6182], ["C", 0.1663, 0.1656, 0.6185], ["C", 0.3314, 0.4998, 0.6185], ["C", 0.4993, 0.8347, 0.6175], ["C", 0.5, 0.3333, 0.6184], ["C", 0.6638, 0.6674, 0.6177], ["C", 0.8341, 0.0002, 0.6191], ["C", 0.6687, 0.1669, 0.6186], ["C", 0.8332, 0.5018, 0.6183], ["C", 0.9984, 0.8339, 0.619], ["C", 0.0014, 0.3354, 0.6192], ["Si", 0.1663, 0.6665, 0.5749], ["Si", 0.3337, 0.0, 0.5746], ["Si", 0.1663, 0.1661, 0.5747], ["Si", 0.3326, 0.4999, 0.5747], ["Si", 0.4998, 0.8337, 0.5744], ["Si", 0.4999, 0.3331, 0.5746], ["Si", 0.6659, 0.6668, 0.5744], ["Si", 0.8336, 0.9999, 0.575], ["Si", 0.6673, 0.1665, 0.5748], ["Si", 0.8334, 0.5003, 0.5747], ["Si", 0.9994, 0.8336, 0.5749], ["Si", 0.0004, 0.3339, 0.5751], ["C", 0.1667, 0.5, 0.5601], ["C", 0.3333, 0.8333, 0.5601], ["C", 0.1667, 1.0, 0.5601], ["C", 0.3333, 0.3333, 0.5601], ["C", 0.5, 0.6667, 0.5601], ["C", 0.5, 0.1667, 0.5601], ["C", 0.6667, 0.5, 0.5601], ["C", 0.8333, 0.8333, 0.5601], ["C", 0.6667, 1.0, 0.5601], ["C", 0.8333, 0.3333, 0.5601], ["C", 0.0, 0.6667, 0.5601], ["C", 0.0, 0.1667, 0.5601], ["Si", 0.1667, 0.5, 0.5164], ["Si", 0.3333, 0.8333, 0.5164], ["Si", 0.1667, 1.0, 0.5164], ["Si", 0.3333, 0.3333, 0.5164], ["Si", 0.5, 0.6667, 0.5164], ["Si", 0.5, 0.1667, 0.5164], ["Si", 0.6667, 0.5, 0.5164], ["Si", 0.8333, 0.8333, 0.5164], ["Si", 0.6667, 1.0, 0.5164], ["Si", 0.8333, 0.3333, 0.5164], ["Si", 0.0, 0.6667, 0.5164], ["Si", 0.0, 0.1667, 0.5164], ["C", 0.1667, 0.6667, 0.5019], ["C", 0.3333, 0.0, 0.5019], ["C", 0.1667, 0.1667, 0.5019], ["C", 0.3333, 0.5, 0.5019], ["C", 0.5, 0.8333, 0.5019], ["C", 0.5, 0.3333, 0.5019], ["C", 0.6667, 0.6667, 0.5019], ["C", 0.8333, 0.0, 0.5019], ["C", 0.6667, 0.1667, 0.5019], ["C", 0.8333, 0.5, 0.5019], ["C", 0.0, 0.8333, 0.5019], ["C", 0.0, 0.3333, 0.5019], ["Si", 0.1667, 0.6667, 0.4583], ["Si", 0.3333, 0.0, 0.4583], ["Si", 0.1667, 0.1667, 0.4583], ["Si", 0.3333, 0.5, 0.4583], ["Si", 0.5, 0.8333, 0.4583], ["Si", 0.5, 0.3333, 0.4583], ["Si", 0.6667, 0.6667, 0.4583], ["Si", 0.8333, 0.0, 0.4583], ["Si", 0.6667, 0.1667, 0.4583], ["Si", 0.8333, 0.5, 0.4583], ["Si", 0.0, 0.8333, 0.4583], ["Si", 0.0, 0.3333, 0.4583], ["C", 1.0, 0.5, 0.4439], ["C", 0.1667, 0.8333, 0.4439], ["C", 0.0, 0.0, 0.4439], ["C", 0.1667, 0.3333, 0.4439], ["C", 0.3333, 0.6667, 0.4439], ["C", 0.3333, 0.1667, 0.4439], ["C", 0.5, 0.5, 0.4439], ["C", 0.6667, 0.8333, 0.4439], ["C", 0.5, 1.0, 0.4439], ["C", 0.6667, 0.3333, 0.4439], ["C", 0.8333, 0.6667, 0.4439], ["C", 0.8333, 0.1667, 0.4439], ["Si", 1.0, 0.5, 0.4002], ["Si", 0.1667, 0.8333, 0.4002], ["Si", 0.0, 0.0, 0.4002], ["Si", 0.1667, 0.3333, 0.4002], ["Si", 0.3333, 0.6667, 0.4002], ["Si", 0.3333, 0.1667, 0.4002], ["Si", 0.5, 0.5, 0.4002], ["Si", 0.6667, 0.8333, 0.4002], ["Si", 0.5, 1.0, 0.4002], ["Si", 0.6667, 0.3333, 0.4002], ["Si", 0.8333, 0.6667, 0.4002], ["Si", 0.8333, 0.1667, 0.4002], ["C", 0.1667, 0.6667, 0.3856], ["C", 0.3333, 0.0, 0.3856], ["C", 0.1667, 0.1667, 0.3856], ["C", 0.3333, 0.5, 0.3856], ["C", 0.5, 0.8333, 0.3856], ["C", 0.5, 0.3333, 0.3856], ["C", 0.6667, 0.6667, 0.3856], ["C", 0.8333, 0.0, 0.3856], ["C", 0.6667, 0.1667, 0.3856], ["C", 0.8333, 0.5, 0.3856], ["C", 0.0, 0.8333, 0.3856], ["C", 0.0, 0.3333, 0.3856], ["H", 0.1667, 0.6667, 0.3609], ["H", 0.3333, 0.0, 0.3609], ["H", 0.1667, 0.1667, 0.3609], ["H", 0.3333, 0.5, 0.3609], ["H", 0.5, 0.8333, 0.3609], ["H", 0.5, 0.3333, 0.3609], ["H", 0.6667, 0.6667, 0.3609], ["H", 0.8333, 0.0, 0.3609], ["H", 0.6667, 0.1667, 0.3609], ["H", 0.8333, 0.5, 0.3609], ["H", 0.0, 0.8333, 0.3609], ["H", 0.0, 0.3333, 0.3609], ["Si", 0.9996, 0.4995, 0.9972], ["Si", 0.1688, 0.8366, 0.9987], ["Si", 0.9962, 0.9962, 0.9989], ["Si", 0.165, 0.3313, 1.0], ["Si", 0.3357, 0.6661, 0.9993], ["Si", 0.3326, 0.1695, 0.0025], ["Si", 0.5028, 0.5006, 0.0014], ["Si", 0.6664, 0.8318, 0.9988], ["Si", 0.4986, 0.9941, 0.002], ["Si", 0.6663, 0.3291, 0.0004], ["Si", 0.8324, 0.6665, 0.9999], ["Si", 0.8323, 0.1646, 0.9996], ["C", 0.1666, 0.6665, 0.0124], ["C", 0.3344, 0.0013, 0.0148], ["C", 0.1627, 0.1638, 0.0144], ["C", 0.3319, 0.4977, 0.0143], ["C", 0.501, 0.8307, 0.0152], ["C", 0.5026, 0.3335, 0.0155], ["C", 0.6676, 0.668, 0.0148], ["C", 0.8322, 0.9985, 0.0138], ["C", 0.6662, 0.1632, 0.0148], ["C", 0.8331, 0.4983, 0.0131], ["C", 0.0009, 0.8332, 0.0138], ["C", 0.9992, 0.3333, 0.0134], ["Si", 0.1662, 0.6663, 0.057], ["Si", 0.3334, 1.0, 0.0583], ["Si", 0.1652, 0.1657, 0.0581], ["Si", 0.3326, 0.4996, 0.0579], ["Si", 0.5005, 0.8327, 0.0583], ["Si", 0.5011, 0.3336, 0.0586], ["Si", 0.6669, 0.6674, 0.0581], ["Si", 0.8328, 0.9994, 0.0577], ["Si", 0.6667, 0.1659, 0.0583], ["Si", 0.8334, 0.4997, 0.0575], ["Si", 0.0003, 0.8336, 0.0576], ["Si", 0.0, 0.3337, 0.0575], ["C", 0.1667, 0.5, 0.0725], ["C", 0.3333, 0.8333, 0.0725], ["C", 0.1667, 1.0, 0.0725], ["C", 0.3333, 0.3333, 0.0725], ["C", 0.5, 0.6667, 0.0725], ["C", 0.5, 0.1667, 0.0725], ["C", 0.6667, 0.5, 0.0725], ["C", 0.8333, 0.8333, 0.0725], ["C", 0.6667, 1.0, 0.0725], ["C", 0.8333, 0.3333, 0.0725], ["C", 0.0, 0.6667, 0.0725], ["C", 0.0, 0.1667, 0.0725], ["Si", 0.1667, 0.5, 0.1163], ["Si", 0.3333, 0.8333, 0.1163], ["Si", 0.1667, 1.0, 0.1163], ["Si", 0.3333, 0.3333, 0.1163], ["Si", 0.5, 0.6667, 0.1163], ["Si", 0.5, 0.1667, 0.1163], ["Si", 0.6667, 0.5, 0.1163], ["Si", 0.8333, 0.8333, 0.1163], ["Si", 0.6667, 1.0, 0.1163], ["Si", 0.8333, 0.3333, 0.1163], ["Si", 0.0, 0.6667, 0.1163], ["Si", 0.0, 0.1667, 0.1163], ["C", 0.1667, 0.6667, 0.1308], ["C", 0.3333, 0.0, 0.1308], ["C", 0.1667, 0.1667, 0.1308], ["C", 0.3333, 0.5, 0.1308], ["C", 0.5, 0.8333, 0.1308], ["C", 0.5, 0.3333, 0.1308], ["C", 0.6667, 0.6667, 0.1308], ["C", 0.8333, 0.0, 0.1308], ["C", 0.6667, 0.1667, 0.1308], ["C", 0.8333, 0.5, 0.1308], ["C", 0.0, 0.8333, 0.1308], ["C", 0.0, 0.3333, 0.1308], ["Si", 0.1667, 0.6667, 0.1744], ["Si", 0.3333, 0.0, 0.1744], ["Si", 0.1667, 0.1667, 0.1744], ["Si", 0.3333, 0.5, 0.1744], ["Si", 0.5, 0.8333, 0.1744], ["Si", 0.5, 0.3333, 0.1744], ["Si", 0.6667, 0.6667, 0.1744], ["Si", 0.8333, 0.0, 0.1744], ["Si", 0.6667, 0.1667, 0.1744], ["Si", 0.8333, 0.5, 0.1744], ["Si", 0.0, 0.8333, 0.1744], ["Si", 0.0, 0.3333, 0.1744], ["C", 1.0, 0.5, 0.1888], ["C", 0.1667, 0.8333, 0.1888], ["C", 0.0, 0.0, 0.1888], ["C", 0.1667, 0.3333, 0.1888], ["C", 0.3333, 0.6667, 0.1888], ["C", 0.3333, 0.1667, 0.1888], ["C", 0.5, 0.5, 0.1888], ["C", 0.6667, 0.8333, 0.1888], ["C", 0.5, 1.0, 0.1888], ["C", 0.6667, 0.3333, 0.1888], ["C", 0.8333, 0.6667, 0.1888], ["C", 0.8333, 0.1667, 0.1888], ["Si", 1.0, 0.5, 0.2325], ["Si", 0.1667, 0.8333, 0.2325], ["Si", 0.0, 0.0, 0.2325], ["Si", 0.1667, 0.3333, 0.2325], ["Si", 0.3333, 0.6667, 0.2325], ["Si", 0.3333, 0.1667, 0.2325], ["Si", 0.5, 0.5, 0.2325], ["Si", 0.6667, 0.8333, 0.2325], ["Si", 0.5, 1.0, 0.2325], ["Si", 0.6667, 0.3333, 0.2325], ["Si", 0.8333, 0.6667, 0.2325], ["Si", 0.8333, 0.1667, 0.2325], ["C", 0.1667, 0.6667, 0.2471], ["C", 0.3333, 0.0, 0.2471], ["C", 0.1667, 0.1667, 0.2471], ["C", 0.3333, 0.5, 0.2471], ["C", 0.5, 0.8333, 0.2471], ["C", 0.5, 0.3333, 0.2471], ["C", 0.6667, 0.6667, 0.2471], ["C", 0.8333, 0.0, 0.2471], ["C", 0.6667, 0.1667, 0.2471], ["C", 0.8333, 0.5, 0.2471], ["C", 0.0, 0.8333, 0.2471], ["C", 0.0, 0.3333, 0.2471], ["H", 0.1667, 0.6667, 0.2718], ["H", 0.3333, 0.0, 0.2718], ["H", 0.1667, 0.1667, 0.2718], ["H", 0.3333, 0.5, 0.2718], ["H", 0.5, 0.8333, 0.2718], ["H", 0.5, 0.3333, 0.2718], ["H", 0.6667, 0.6667, 0.2718], ["H", 0.8333, 0.0, 0.2718], ["H", 0.6667, 0.1667, 0.2718], ["H", 0.8333, 0.5, 0.2718], ["H", 0.0, 0.8333, 0.2718], ["H", 0.0, 0.3333, 0.2718], ["Hf", 0.9568, 0.0211, 0.8487], ["O", 0.8089, 0.667, 0.6697], ["O", 0.1233, 0.4597, 0.7918], ["Hf", 0.3119, 0.9015, 0.7554], ["O", 0.9051, 0.982, 0.8967], ["Al", 0.8679, 0.9626, 0.775], ["O", 0.6967, 0.5489, 0.84], ["O", 0.1843, 0.8612, 0.9617], ["O", 0.6929, 0.6261, 0.902], ["Hf", 0.9852, 0.1742, 0.7037], ["O", 0.302, 0.5057, 0.8398], ["O", 0.1868, 0.1974, 0.9113], ["O", 0.7402, 0.249, 0.7239], ["O", 0.6594, 0.2996, 0.9622], ["O", 0.5851, 0.7091, 0.7227], ["O", 0.2231, 0.7049, 0.9108], ["O", 0.8539, 0.0673, 0.739], ["O", 0.4705, 0.2989, 0.9103], ["O", 0.7194, 0.1929, 0.7835], ["O", 0.1464, 0.2175, 0.8508], ["O", 0.1831, 0.7414, 0.7936], ["Hf", 0.9109, 0.4441, 0.713], ["O", 0.5062, 0.0027, 0.6711], ["O", 0.1638, 0.3198, 0.9613], ["Hf", 0.6618, 0.5858, 0.7021], ["O", 0.8336, 0.1684, 0.9613], ["O", 0.6344, 0.0131, 0.8412], ["O", 0.5288, 0.3623, 0.7156], ["O", 0.0036, 0.7474, 0.9099], ["O", 0.3349, 0.4686, 0.7301], ["Al", 0.2013, 0.1669, 0.7766], ["Hf", 0.5092, 0.8356, 0.8142], ["Hf", 0.5183, 0.0262, 0.8754], ["O", 0.8473, 0.8628, 0.8175], ["Hf", 0.6486, 0.4409, 0.8799], ["O", 0.3405, 0.1873, 0.9647], ["Hf", 0.3354, 0.3351, 0.7014], ["O", 0.1173, 0.9661, 0.8507], ["O", 0.3585, 0.6789, 0.9623], ["Al", 0.1853, 0.8387, 0.9223], ["O", 0.345, 0.6807, 0.67], ["Al", 0.7835, 0.6758, 0.8112], ["O", 0.4446, 0.3603, 0.8561], ["Al", 0.7869, 0.2793, 0.9343], ["O", 0.0227, 0.5617, 0.7505], ["O", 0.6495, 0.2575, 0.8611], ["Al", 0.7086, 0.0953, 0.7513], ["O", 0.4252, 0.668, 0.7798], ["Al", 0.9295, 0.7057, 0.7518], ["O", 0.0959, 0.8388, 0.7352], ["Hf", 0.8434, 0.7791, 0.9249], ["O", 0.4916, 0.9789, 0.9632], ["Hf", 0.757, 0.2336, 0.8264], ["O", 0.8136, 0.5666, 0.7254], ["O", 0.173, 0.3183, 0.6713], ["O", 0.6258, 0.6053, 0.7879], ["O", 0.833, 0.8044, 0.7545], ["Al", 0.5021, 0.8263, 0.9433], ["Hf", 0.2476, 0.9198, 0.8227], ["O", 0.0268, 0.1047, 0.7901], ["Hf", 0.463, 0.4899, 0.8204], ["O", 0.3926, 0.0833, 0.8488], ["O", 0.8296, 0.6762, 0.9629], ["Al", 0.02, 0.5631, 0.7932], ["Hf", 0.2872, 0.1714, 0.8724], ["O", 0.4926, 0.4954, 0.67], ["O", 0.3333, 0.1621, 0.6712], ["O", 0.5318, 0.7085, 0.8441], ["O", 0.9095, 0.6489, 0.7911], ["O", 0.6297, 0.1397, 0.9143], ["Hf", 0.4931, 0.8183, 0.6985], ["O", 0.1674, 0.8461, 0.6698], ["O", 0.9898, 0.4908, 0.9592], ["O", 0.164, 0.1607, 0.7264], ["O", 0.3638, 0.5233, 0.9062], ["O", 0.3529, 0.8244, 0.8485], ["O", 0.9804, 0.9948, 0.9605], ["O", 0.9917, 0.5058, 0.6713], ["O", 0.3328, 0.3327, 0.7912], ["O", 0.5016, 0.8486, 0.9027], ["Hf", 0.0217, 0.5271, 0.9118], ["O", 0.675, 0.9083, 0.779], ["Hf", 0.3467, 0.6535, 0.8767], ["O", 0.9038, 0.1801, 0.8404], ["O", 0.5423, 0.9898, 0.7307], ["Hf", 0.9963, 0.1507, 0.9299], ["O", 0.9266, 0.4377, 0.8242], ["O", 0.2357, 0.0235, 0.7838], ["O", 0.66, 0.8347, 0.9602], ["O", 0.1135, 0.5086, 0.8718], ["Al", 0.6075, 0.7249, 0.7631], ["Hf", 0.5487, 0.1777, 0.7023], ["O", 0.3494, 0.0575, 0.7229], ["Hf", 0.2296, 0.5452, 0.7526], ["O", 0.6699, 0.3282, 0.6699], ["Hf", 0.0924, 0.3789, 0.8358], ["O", 0.652, 0.8337, 0.6701], ["O", 0.4319, 0.9584, 0.7932], ["O", 0.5036, 0.4962, 0.9643], ["O", 0.3119, 0.7379, 0.73], ["O", 0.9512, 0.3021, 0.9136], ["O", 0.3249, 0.0058, 0.9063], ["Hf", 0.1576, 0.9754, 0.6999], ["O", 0.0481, 0.3666, 0.7228], ["Hf", 0.3526, 0.3814, 0.9346], ["Hf", 0.4677, 0.1401, 0.9393], ["O", 0.8525, 0.1714, 0.6713], ["O", 0.0119, 0.0126, 0.6733], ["O", 0.8055, 0.4352, 0.9085]]}, "definitions": "The barrier for holes is the channel's valence edge less the insulator's, and that for electrons is the insulator's conduction edge less the channel's. By our own rule, the glass's valence edge passes over one filled level for every 20 anions, which in oxides usually puts it 0.2 to 0.7 eV under the highest, and with nitrogen can put it further. Its conduction edge passes over up to as many empty levels that are spread over fewer than ten atoms.", "run_times": ["r²SCAN and HSE06 on the channel's crystal (8 atoms): 8 s on 16 vCPUs (Intel Xeon).", "melt, quench and vibrations of the glass with PET-MAD, 6 runs (114 atoms): 2,317 to 2,909 s each on 4 vCPUs (AMD EPYC).", "r²SCAN relaxation of the glass in the DFT code, 6 runs (114 atoms): 196 to 564 s each on 16 vCPUs (AMD EPYC, Intel Xeon).", "levels of the glass in the DFT code, once with HSE06 and twice with dielectric-dependent PBE0, 6 runs (114 atoms): 466 to 752 s each on 16 vCPUs (AMD EPYC).", "melt and quench of the insulator on the channel with PET-MAD, 10 runs (277 atoms): 1,115 to 5,587 s each on 16 vCPUs (AMD EPYC, Intel Xeon).", "r²SCAN relaxation of the stack in the DFT code, 10 runs (373 atoms): 176 to 544 s each on 16 vCPUs (AMD EPYC, Intel Xeon)."]}